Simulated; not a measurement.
{"formula": "Ni5AuSe8", "space_group": "F-43m", "property": "plasma frequency and Fermi velocity", "method": {"name": "r²SCAN", "program": "The DFT code and BoltzTraP2 26.3.1", "known_error": "In our tests on 28 metals, its plasma frequencies missed the measured ones by 13% in the median and were mostly too high, most of all in the magnets Fe and FeSn, at 1.7 and 2.6 times the measured."}, "notes": ["BoltzTraP2 interpolated the bands from 84 irreducible k-points. The sums over the Fermi surface are at 300 K, without spin–orbit coupling. The plasma frequency is Drude's, unscreened. All electrons are taken to have one mean free path λ, which isn't calculated. Correlations that make electrons heavier are left out.", "These are the figures of the magnetic order that is given, and can change much with that order.", "The remaining notes are on the crystal's structure and ground state.", "Without a U, r²SCAN can turn an insulating sulfide or selenide with moments into a metal, as r²SCAN did GaV₄S₈ in our tests, though most such metals had no gap in HSE06 either.", "r²SCAN can give a metal moments that are too large, or that the real one lacks, and can choose the wrong order."], "values": {"plasma_frequency_eV": 2.79, "rms_fermi_velocity_1e5_m_per_s": 3.15, "resistivity_times_mean_free_path_1e-16_ohm_m2": 23.0, "spin_polarisation_of_current_percent": 58}, "structure": {"cell": {"a": 10.157}, "sites": [["Ni", "4a", 0, 0, 0], ["Ni", "16e", 0.6258, 0.6258, 0.6258], ["Au", "4c", 0.25, 0.25, 0.25], ["Se", "16e", 0.3908, 0.3908, 0.3908], ["Se", "16e", 0.8663, 0.8663, 0.8663]], "relaxed_in": "r²SCAN", "starting_structure": "a calculated one from the Alexandria database"}, "ground_state": {"method": "r²SCAN", "program": "dft", "energy_above_hull_meV_per_atom": 35, "magnetic_order": "ferrimagnetic"}, "notes_on_the_results": {"notes": ["The mean plasma frequency is 2.48 eV for the majority spin and 1.28 eV for the minority spin, which add in squares. In these sums the two spins have 0.46 and 0.11 states per eV and atom, with root-mean-square velocities of 3.11 and 3.34 × 10⁵ m/s. With one relaxation time, the current's spin polarisation is 58%, in favour of the majority spin."]}, "run_times": {"this_property": ["r²SCAN single point with band energies, 5 runs (14 atoms, 7×7×7 k-mesh, spin-polarised): from 15 s (bands at 20 k-points) to 2.2 min (bands at 320 k-points) on 16 vCPUs (AMD EPYC), summing to 4.9 min.", "BoltzTraP2, band interpolation and Boltzmann transport, 3 runs (14 atoms, 16 bands): from 5 s (20 irreducible k-points) to 5 s (84 irreducible k-points) on 4 vCPUs (Intel Xeon), summing to 15 s.", "Together these used 80 vCPU-minutes."]}}